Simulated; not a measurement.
{"formula": "Mg2Co3Sb", "space_group": "R-3m", "property": "plasma frequency and Fermi velocity", "method": {"name": "r²SCAN", "program": "The DFT code and BoltzTraP2 26.3.1", "known_error": "In our tests on 28 metals, its plasma frequencies missed the measured ones by 13% in the median and were mostly too high, most of all in the magnets Fe and FeSn, at 1.7 and 2.6 times the measured."}, "notes": ["BoltzTraP2 interpolated the bands from 2128 irreducible k-points. The sums over the Fermi surface are at 300 K, without spin–orbit coupling. The plasma frequency is Drude's, unscreened. All electrons are taken to have one mean free path λ, which isn't calculated. Correlations that make electrons heavier are left out.", "These are the figures of the magnetic order that is given, and can change much with that order.", "The remaining notes are on the crystal's structure and ground state.", "r²SCAN puts the magnetic metals Cr, Fe and Co too low in energy beside many of their compounds, so one that has been made can seem unstable, most of all where that element is among its competing phases.", "r²SCAN can give a metal moments that are too large, or that the real one lacks, and can choose the wrong order."], "structure": {"cell": {"a": 5.032, "c": 12.588}, "sites": [["Mg", "6c", 0, 0, 0.3846], ["Co", "9d", 0.5, 0, 0.5], ["Sb", "3a", 0, 0, 0]], "relaxed_in": "r²SCAN", "starting_structure": "a guess, made by putting other elements into a structure that a learned potential had relaxed, and scaling its cell"}, "values": {"plasma_frequency_eV": 2.51, "rms_fermi_velocity_1e5_m_per_s": 2.98, "resistivity_times_mean_free_path_1e-16_ohm_m2": 26.6, "lowest_plasma_frequency_eV": 2.17, "highest_plasma_frequency_eV": 3.07, "resistivity_times_mean_free_path_along_best_axis_1e-16_ohm_m2": 18.7, "resistivity_times_mean_free_path_along_worst_axis_1e-16_ohm_m2": 33.8}, "ground_state": {"method": "r²SCAN", "program": "dft", "energy_above_hull_meV_per_atom": 223, "magnetic_order": "antiferromagnetic"}, "notes_on_the_results": {"notes": ["The plasma frequency is 2.17 eV in the ab plane and 3.07 along c, with a root mean square of 2.51. On their own k-mesh, these sums have 0.42 states per eV and atom at the Fermi level.", "The resistivity times λ is 33.8 × 10⁻¹⁶ Ω m² in the ab plane and 18.7 along c, with a harmonic mean of 26.6."]}, "run_times": {"this_property": ["r²SCAN single point with band energies, 13 runs (12 atoms, 512 k-points, spin-polarised): from 14 s (bands at 58 k-points) to 56 s (bands at 532 k-points) on 16 vCPUs (AMD EPYC), summing to 9.4 min.", "BoltzTraP2, band interpolation and Boltzmann transport, 5 runs (12 atoms, 16 bands): from 6 s (58 irreducible k-points) to 40 s (2,128 irreducible k-points) on 4 vCPUs (AMD EPYC), summing to 69 s.", "Together these used 2.6 vCPU-hours."]}}